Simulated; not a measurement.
{"material": "amorphous SiO₂/largely crystalline HfO₂ with an oxide layer of 75% V and 25% Y", "family": "dipole layers between amorphous silica and largely crystalline hafnia", "design": {"dopant": "V", "codopant": "Y", "share": 25}, "added_cations_1e14_per_cm2": {"V": 5.44, "Y": 1.81}, "method": "Learned potentials made this structure. NEP89 quenched the two films, and PET-MAD relaxed them, and then, with every mass set to 25 u, melted the middle of the stack at 5000 K, held it at 3200 K for 4.5 ps, cooled it to 1400 K in 9 ps and then to 100 K, and relaxed it. r²SCAN at 500 eV (PAW, Γ point, dipole correction) then relaxed it for up to 12 steps, towards 0.12 eV/Å. Atoms tagged 0 stayed where the potentials put them, and those tagged 2 moved as one body. The undoped stacks' and crystalline oxides' values were calculated beforehand in the DFT code, with the same PAW files. A threshold shift is the vacuum step of a blank, which is the same stack with a layer of HfO₂, less this stack's.", "check_against_measurements": "This method missed its check: for six elements, differences between mean shifts were 0.32 V off, where 0.25 was allowed and predicting no change gives 0.44. That supports a large change's direction, and not its size. The other quantities are unchecked. No measured shift was compared for V. Measured with Y alone, in other stacks: −0.14 V for 0.1 nm of its oxide, and −0.22 V for 0.7 nm (Zheng et al., IEEE Transactions on Electron Devices, 2022).", "limits": "There is no silicon channel, gate metal or fixed charge, and the layer was put at the interface by hand. The potentials have no explicit long-range electrostatics. PET-MAD's energies favour large dipoles more than r²SCAN's do, so it probably exaggerates differences between layers. The slab's free faces can set its gap. The melt's height is fixed by an assumed volume for each oxide, which the added thickness mostly repeats.", "note": "This is one small glass. Its step scatters from glass to glass by 0.6 to 1.2 V, depending on the layer, so only the mean of many is a prediction. A state's shares are as the DFT code divides it among the atoms, and another division would give other shares.", "zero_of_the_shifts": "The blank only adds HfO₂ to HfO₂, which should shift nothing, yet its vacuum step lies 0.26 ± 0.05 V from that of the stack with no layer, for an unknown cause. So the zero of these shifts is unsure by about that much, and those from the blank were mostly more negative than the measured ones.", "threshold_shift_of_all_cells_V": {"mean": -0.318, "standard_error": 0.074, "cells": 126, "mean_from_the_stack_with_no_layer": -0.05}, "r2SCAN": {"vacuum_step_hafnia_less_silica_eV": -1.988, "slab_gap_eV": 1.785, "highest_filled_state_shares": {"Si": 0.04, "O": 0.95, "Hf": 0.0, "V": 0.0, "Y": 0.0}, "lowest_empty_state_shares": {"Si": 0.0, "O": 0.26, "Hf": 0.01, "V": 0.72, "Y": 0.0}, "threshold_shift_V": -0.033, "largest_force_left_eV_per_angstrom": 0.104, "dopants": {"V": {"effective_coordination_number": 3.83, "oxygen_bond_angstrom": 1.703, "share_of_its_oxygens_on_Si": 0.24, "share_of_its_oxygens_on_Hf": 0.52}, "Y": {"effective_coordination_number": 5.67, "oxygen_bond_angstrom": 2.315, "share_of_its_oxygens_on_Si": 0.36, "share_of_its_oxygens_on_Hf": 0.55}}, "Si_O_Si_bridges": 45, "oxygens_on_one_Si": 7, "O_O_bonds": 0}, "structure_from_the_learned_potentials": {"cell_angstrom": [10.5, 10.5, 30.0], "elements": "Si O O Si O O Si O O O O O O O O O O O Si Si O Si O O O O Si Si O O Si O O Si Si O Si O Si Si O O O O Si Si O O O O O O O Si Si O O O Si Si Si O O Si O O O Si O O O Si O Hf Hf O Hf O O O Hf O O Hf O O O O O O Hf Hf Hf O O O O Hf O Hf Hf O O Hf Hf O O Hf O Hf Hf O Hf O Hf O Hf O O O O O Hf O O Hf O O O Hf O O O O O O O O O O O Hf O Hf O V O O V V O V Y O O O O O V Y O V O O O O O O O O", "tags": "11011001011100100110111101100100010001010000011110010010001101101000101011122212211221222112121122221112122112222112111122112212112121122122111211111111111111111111111111", "positions_angstrom": [[3.731, 8.251, 10.69], [3.492, 6.928, 9.776], [6.627, 9.704, 5.52], [0.259, 0.765, 11.199], [9.202, 6.275, 11.739], [6.718, 4.893, 7.714], [4.509, 2.993, 8.427], [5.897, 2.893, 9.247], [7.6, 8.615, 7.812], [7.395, 2.852, 14.798], [6.709, 6.186, 12.411], [7.002, 9.933, 10.282], [5.556, 5.339, 5.377], [1.045, 4.351, 6.038], [4.006, 9.645, 9.906], [8.348, 3.036, 8.377], [1.243, 9.675, 5.651], [7.368, 4.68, 10.348], [0.308, 5.854, 10.986], [0.204, 8.68, 6.428], [5.083, 8.062, 11.545], [7.706, 10.453, 11.674], [7.852, 3.016, 17.583], [0.984, 5.98, 12.606], [4.457, 6.346, 7.496], [9.16, 0.621, 11.5], [5.422, 7.107, 12.787], [7.862, 9.688, 6.597], [9.864, 2.401, 6.34], [9.942, 4.756, 9.98], [4.021, 10.445, 8.537], [7.293, 3.114, 5.929], [2.915, 6.08, 5.404], [0.654, 3.658, 9.882], [3.371, 5.82, 8.559], [4.822, 3.277, 6.848], [7.117, 3.914, 8.958], [0.763, 10.106, 10.17], [1.555, 5.878, 6.293], [7.691, 6.079, 11.096], [3.652, 4.265, 8.977], [3.831, 10.454, 5.416], [1.917, 5.953, 7.874], [3.85, 1.557, 8.626], [6.113, 4.17, 6.375], [1.688, 9.405, 12.834], [7.186, 7.195, 10.01], [8.187, 8.107, 15.164], [6.773, 1.138, 12.425], [1.891, 1.73, 6.269], [5.171, 9.845, 7.555], [1.226, 0.436, 12.459], [8.015, 0.734, 7.086], [0.844, 2.901, 6.774], [7.151, 8.907, 14.266], [9.223, 9.119, 5.919], [2.683, 10.059, 7.701], [0.941, 3.118, 8.387], [0.172, 8.7, 9.614], [7.641, 8.639, 9.454], [2.395, 0.167, 6.214], [1.635, 4.745, 10.626], [7.743, 9.235, 12.763], [8.362, 2.306, 6.906], [0.667, 7.27, 10.188], [4.749, 7.971, 5.498], [0.517, 7.113, 6.036], [4.431, 6.442, 5.882], [9.131, 8.774, 9.996], [0.293, 8.938, 8.035], [0.484, 2.282, 10.732], [5.069, 9.499, 5.956], [5.197, 2.237, 19.04], [6.39, 2.206, 20.551], [3.73, 3.674, 18.92], [3.636, 9.045, 22.804], [4.753, 7.297, 23.092], [6.118, 0.294, 24.565], [4.555, 8.832, 19.044], [3.634, 5.55, 22.804], [4.751, 0.296, 23.09], [4.932, 2.002, 14.425], [10.194, 8.788, 18.763], [7.416, 9.039, 24.193], [3.636, 2.048, 22.802], [10.088, 7.294, 21.013], [8.886, 5.543, 22.804], [6.162, 2.04, 22.606], [8.561, 0.29, 24.615], [0.013, 3.808, 20.923], [3.556, 3.16, 15.764], [2.168, 9.044, 24.197], [0.711, 5.683, 20.407], [3.312, 3.798, 24.616], [10.418, 5.245, 15.398], [2.509, 5.085, 19.756], [8.56, 3.788, 24.614], [4.75, 3.799, 23.09], [8.565, 7.292, 24.621], [7.413, 2.039, 24.191], [3.887, 0.498, 18.765], [7.657, 5.469, 16.493], [10.451, 5.755, 18.507], [2.165, 2.046, 24.192], [3.585, 6.991, 19.292], [0.869, 3.796, 24.566], [8.887, 9.039, 22.804], [0.698, 8.991, 20.505], [2.75, 4.493, 17.087], [10.005, 7.291, 23.096], [10.001, 3.791, 23.091], [0.916, 9.035, 22.613], [7.416, 5.54, 24.193], [10.371, 0.32, 20.996], [6.093, 8.8, 20.321], [3.317, 7.298, 24.623], [0.806, 2.026, 20.436], [7.342, 7.076, 19.971], [3.431, 2.1, 17.47], [5.08, 0.221, 20.803], [6.164, 9.038, 22.609], [6.124, 7.292, 24.566], [1.127, 5.785, 16.748], [2.697, 2.11, 19.908], [6.119, 3.794, 24.564], [2.165, 5.547, 24.196], [2.005, 10.011, 19.237], [0.912, 2.04, 22.608], [6.744, 10.438, 14.824], [1.23, 8.979, 17.458], [6.163, 5.542, 22.608], [0.055, 7.603, 16.497], [0.913, 5.54, 22.61], [10.118, 2.582, 16.019], [4.919, 3.79, 20.993], [3.311, 0.298, 24.615], [8.885, 2.039, 22.8], [2.414, 7.35, 17.691], [0.874, 7.291, 24.571], [0.87, 0.296, 24.566], [7.46, 0.618, 19.635], [6.322, 5.429, 20.495], [4.947, 7.234, 20.983], [10.001, 0.29, 23.091], [8.615, 0.467, 16.991], [7.12, 3.927, 16.279], [0.752, 10.201, 15.879], [2.538, 8.564, 11.732], [6.468, 1.508, 14.113], [7.261, 0.023, 18.022], [2.739, 4.206, 14.171], [2.31, 0.135, 15.419], [9.902, 6.996, 14.171], [2.057, 7.45, 20.487], [2.297, 1.762, 15.051], [4.088, 6.215, 13.033], [0.42, 8.604, 13.319], [5.438, 3.904, 16.37], [2.475, 5.756, 13.584], [8.778, 7.23, 17.869], [10.458, 2.047, 18.625], [9.374, 2.066, 17.3], [5.783, 8.038, 14.067], [2.778, 9.665, 14.062], [3.095, 10.08, 16.869], [4.972, 5.456, 18.93], [7.215, 8.858, 18.322], [5.715, 0.351, 17.53], [7.481, 3.841, 20.348], [2.144, 6.643, 14.941]]}, "structure_after_r2SCAN": {"cell_angstrom": [10.5, 10.5, 30.0], "elements": "Si O O Si O O Si O O O O O O O O O O O Si Si O Si O O O O Si Si O O Si O O Si Si O Si O Si Si O O O O Si Si O O O O O O O Si Si O O O Si Si Si O O Si O O O Si O O O Si O Hf Hf O Hf O O O Hf O O Hf O O O O O O Hf Hf Hf O O O O Hf O Hf Hf O O Hf Hf O O Hf O Hf Hf O Hf O Hf O Hf O O O O O Hf O O Hf O O O Hf O O O O O O O O O O O Hf O Hf O V O O V V O V Y O O O O O V Y O V O O O O O O O O", "tags": "11011001011100100110111101100100010001010000011110010010001101101000101011122212211221222112121122221112122112222112111122112212112121122122111211111111111111111111111111", "positions_angstrom": [[3.715, 8.244, 10.673], [3.496, 6.913, 9.777], [6.627, 9.704, 5.52], [0.233, 0.707, 11.207], [9.15, 6.263, 11.687], [6.718, 4.893, 7.714], [4.509, 2.993, 8.427], [5.898, 2.891, 9.24], [7.6, 8.615, 7.812], [7.246, 2.834, 14.591], [6.675, 6.184, 12.415], [6.99, 9.877, 10.261], [5.556, 5.339, 5.377], [1.045, 4.351, 6.038], [3.99, 9.643, 9.906], [8.348, 3.036, 8.377], [1.243, 9.675, 5.651], [7.34, 4.654, 10.365], [0.277, 5.802, 10.938], [0.204, 8.68, 6.428], [5.051, 8.069, 11.555], [7.691, 10.37, 11.653], [7.734, 2.961, 17.339], [0.914, 5.934, 12.546], [4.457, 6.346, 7.496], [9.134, 0.568, 11.515], [5.359, 7.077, 12.772], [7.862, 9.688, 6.597], [9.864, 2.401, 6.34], [9.915, 4.667, 10.01], [4.021, 10.445, 8.537], [7.293, 3.114, 5.929], [2.915, 6.08, 5.404], [0.653, 3.6, 9.893], [3.371, 5.82, 8.559], [4.822, 3.277, 6.848], [7.117, 3.914, 8.958], [0.722, 10.043, 10.184], [1.555, 5.878, 6.293], [7.636, 6.066, 11.081], [3.652, 4.265, 8.977], [3.831, 10.454, 5.416], [1.917, 5.953, 7.874], [3.85, 1.557, 8.626], [6.113, 4.17, 6.375], [1.602, 9.296, 12.779], [7.123, 7.159, 9.983], [8.061, 8.084, 15.201], [6.7, 1.045, 12.322], [1.891, 1.73, 6.269], [5.171, 9.845, 7.555], [1.183, 0.348, 12.469], [8.015, 0.734, 7.086], [0.844, 2.901, 6.774], [7.056, 8.882, 14.253], [9.223, 9.119, 5.919], [2.683, 10.059, 7.701], [0.941, 3.118, 8.387], [0.145, 8.646, 9.598], [7.622, 8.591, 9.437], [2.395, 0.167, 6.214], [1.63, 4.706, 10.603], [7.711, 9.16, 12.765], [8.362, 2.306, 6.906], [0.641, 7.203, 10.129], [4.749, 7.971, 5.498], [0.517, 7.113, 6.036], [4.431, 6.442, 5.882], [9.107, 8.69, 9.998], [0.293, 8.938, 8.035], [0.494, 2.216, 10.733], [5.069, 9.499, 5.956], [4.925, 2.064, 18.85], [6.097, 2.034, 20.373], [3.43, 3.46, 18.729], [3.326, 8.828, 22.611], [4.444, 7.08, 22.9], [5.809, 0.077, 24.372], [4.303, 8.589, 18.853], [3.325, 5.334, 22.612], [4.441, 0.079, 22.897], [4.788, 1.876, 14.225], [9.968, 8.611, 18.527], [7.107, 8.823, 24.001], [3.326, 1.831, 22.61], [9.775, 7.094, 20.812], [8.577, 5.326, 22.612], [5.853, 1.823, 22.414], [8.251, 0.073, 24.423], [-0.282, 3.588, 20.725], [3.388, 3.001, 15.578], [1.859, 8.827, 24.005], [0.379, 5.475, 20.191], [3.002, 3.581, 24.424], [10.232, 5.118, 15.173], [2.174, 4.867, 19.528], [8.251, 3.572, 24.422], [4.441, 3.582, 22.898], [8.256, 7.075, 24.429], [7.104, 1.822, 23.998], [3.656, 0.294, 18.612], [7.424, 5.42, 16.25], [10.163, 5.612, 18.277], [1.856, 1.829, 24.0], [3.29, 6.759, 19.134], [0.56, 3.58, 24.374], [8.578, 8.823, 22.611], [0.402, 8.778, 20.304], [2.502, 4.276, 16.884], [9.695, 7.075, 22.903], [9.691, 3.574, 22.898], [0.607, 8.818, 22.42], [7.106, 5.324, 24.001], [10.079, 0.11, 20.794], [5.805, 8.552, 20.132], [3.008, 7.082, 24.431], [0.524, 1.812, 20.244], [7.003, 6.863, 19.804], [3.21, 1.886, 17.244], [4.84, 0.015, 20.572], [5.855, 8.821, 22.416], [5.814, 7.075, 24.374], [0.898, 5.601, 16.582], [2.42, 1.882, 19.714], [5.81, 3.578, 24.372], [1.856, 5.33, 24.004], [1.766, 9.793, 19.095], [0.603, 1.823, 22.416], [6.636, 10.419, 14.756], [1.051, 8.8, 17.281], [5.854, 5.325, 22.416], [-0.089, 7.454, 16.254], [0.604, 5.323, 22.418], [9.964, 2.367, 15.766], [4.604, 3.59, 20.81], [3.002, 0.081, 24.422], [8.576, 1.822, 22.608], [2.175, 7.152, 17.522], [0.565, 7.074, 24.379], [0.56, 0.079, 24.373], [7.323, 0.648, 19.43], [6.006, 5.224, 20.308], [4.625, 7.001, 20.805], [9.692, 0.074, 22.898], [8.427, 0.328, 16.818], [6.94, 3.855, 16.073], [0.61, 10.11, 15.753], [2.485, 8.501, 11.68], [6.347, 1.45, 13.973], [7.09, -0.088, 17.899], [2.662, 4.068, 13.962], [2.187, 0.017, 15.331], [9.727, 6.896, 13.998], [1.741, 7.215, 20.308], [2.176, 1.604, 14.806], [4.033, 6.165, 12.974], [0.313, 8.504, 13.21], [5.263, 3.743, 16.21], [2.419, 5.653, 13.481], [8.544, 7.164, 17.513], [10.285, 1.92, 18.389], [9.196, 1.922, 17.064], [5.704, 7.992, 14.067], [2.664, 9.47, 14.046], [2.93, 9.858, 16.768], [4.66, 5.23, 18.743], [7.062, 8.758, 18.304], [5.533, 0.18, 17.415], [7.183, 3.661, 20.176], [2.105, 6.449, 14.881]]}, "run_times": ["melt and quench of 2 cells with the learned potential PET-MAD, 64 runs (170 atoms): 2,615 to 6,395 s each on 4 vCPUs (AMD EPYC, Intel Xeon).", "r²SCAN relaxation, 128 runs (170 atoms): 99 to 728 s each on 16 vCPUs (AMD EPYC, Intel Xeon).", "HSE06 single point, 4 runs (170 atoms): 606 to 1,028 s each on 16 vCPUs (AMD EPYC, Intel Xeon)."]}